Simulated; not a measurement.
{"formula": "Mg3Co2Ga7", "space_group": "C2/c", "property": "electric field gradients and quadrupole couplings", "method": {"name": "r²SCAN", "program": "dft", "known_error": "In our tests on 74 crystals, 83 quadrupole couplings of various elements lay typically 10% from the measured ones, and within 25% four times in five, though small ones can be far off."}, "notes": ["The gradients are for atoms at rest. Vzz is the tensor's principal value of largest size. A coupling is the size of eQVzz/h, for the isotope's tabulated quadrupole moment Q (Stone, IAEA, INDC(NDS)-0833, 2021). A site's number counts its element's sites in the structure's order."], "caution": "Some of these results are doubtful; see the notes after them.", "structure": {"cell": {"a": 8.99, "b": 9.373, "c": 9.265, "beta": 93.75}, "sites": [["Mg", "4e", 0, 0.1481, 0.25], ["Mg", "8f", 0.1928, 0.4455, 0.3043], ["Co", "8f", 0.242, 0.2741, 0.8554], ["Ga", "4e", 0, 0.7679, 0.25], ["Ga", "8f", 0.0655, 0.3709, 0.0178], ["Ga", "8f", 0.1236, 0.0679, 0.9729], ["Ga", "8f", 0.2222, 0.3334, 0.6018]], "relaxed_in": "r²SCAN", "starting_structure": "a calculated one from the Materials Project"}, "values": {"sites": {"Mg1": {"Vzz_1e21_V_per_m2": -2.65, "asymmetry": 0.19, "isotope": "25Mg", "quadrupole_coupling_size_MHz": 12.8, "highest_NQR_line_MHz": 3.8}, "Mg2": {"Vzz_1e21_V_per_m2": -2.58, "asymmetry": 0.56, "isotope": "25Mg", "quadrupole_coupling_size_MHz": 12.4, "highest_NQR_line_MHz": 3.53}, "Co": {"Vzz_1e21_V_per_m2": -1.09, "asymmetry": 0.47, "isotope": "59Co", "quadrupole_coupling_size_MHz": 11.0, "highest_NQR_line_MHz": 2.31}, "Ga1": {"Vzz_1e21_V_per_m2": -14.9, "asymmetry": 0.22, "Vzz_axis": "towards a neighbouring Co", "isotope": "69Ga", "quadrupole_coupling_size_MHz": 61.8, "highest_NQR_line_MHz": 31.1}, "Ga2": {"Vzz_1e21_V_per_m2": 9.22, "asymmetry": 0.14, "Vzz_axis": "at 90° to its shortest bond (to Co)", "isotope": "69Ga", "quadrupole_coupling_size_MHz": 38.1, "highest_NQR_line_MHz": 19.1}, "Ga3": {"Vzz_1e21_V_per_m2": 7.14, "asymmetry": 0.61, "Vzz_axis": "at 89° to its shortest bond (to Co)", "isotope": "69Ga", "quadrupole_coupling_size_MHz": 29.5, "highest_NQR_line_MHz": 15.6}, "Ga4": {"Vzz_1e21_V_per_m2": -9.22, "asymmetry": 0.46, "Vzz_axis": "towards a neighbouring Co", "isotope": "69Ga", "quadrupole_coupling_size_MHz": 38.1, "highest_NQR_line_MHz": 19.7}}}, "ground_state": {"method": "r²SCAN", "program": "dft", "energy_above_hull_meV_per_atom": 0, "magnetic_order": "none"}, "notes_on_the_results": {"notes": ["By Löwdin's projections, Ga1's p orbital along the axis of Vzz holds 0.90 electrons, and the two across it 0.66 each on average; Ga2's p orbital along the axis of Vzz holds 0.65 electrons, and the two across it 0.91 each on average; Ga4's p orbital along the axis of Vzz holds 0.98 electrons, and the two across it 0.79 each on average. These counts move charge from anions to cations, so they compare only between sites with like neighbours, and to about 0.03 electron. In our tests such counts followed large changes of a gradient, but not always those of about 10%.", "At Mg1, Mg2 and Co, a coarser mesh of k-points may change the gradient by up to a quarter, or by 0.04 × 10²¹ V/m² where it is small."]}, "run_times": {"this_property": ["r²SCAN single point with electric field gradients, 2 runs (24 atoms): 40 s (256 k-points) and 92 s (500 k-points) on 16 vCPUs (AMD EPYC).", "r²SCAN single point (24 atoms, 256 k-points): 59 s on 16 vCPUs (AMD EPYC).", "Together these used 51 vCPU-minutes."]}}